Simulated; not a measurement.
{"formula": "Sr2CoTeO6", "space_group": "P2_1/c", "property": "surface energy and band edges", "of": {"face": "(0 0 1)", "terminations": ["O, with 2 Sr at 0.09 Å beneath it as cut", "2 O, with CoTe at 0.23 Å beneath it as cut"]}, "method": {"name": "r²SCAN+U (U = 2.3 eV on Co) on a slab, with HSE06 for the band edges that are marked so", "program": "dft"}, "notes": ["The cut breaks 22.0 Sr–O (2.55 to 3.15 Å), 3.1 Co–O (2.10 Å) and 3.1 Te–O (1.93 Å) bonds per nm², besides 3.1 Sr–O (3.17 Å) contacts, for the two new faces together.", "The slab's two sides differ, so its energy and stress are their means, and any pair of numbers is in the order of the terminations.", "The slab is bare and stoichiometric. A learned potential (PET-OMat) chose its cut and starting positions, from which r²SCAN+U relaxed it, with its middle held.", "The values leave out spin–orbit coupling.", "The remaining notes are on the crystal's structure and ground state.", "In our tests on oxides, the gap in r²SCAN with a U missed measured ones by 0.5 eV on average, and was about as often too wide as too narrow.", "r²SCAN+U can choose the wrong magnetic order, or give one to a crystal that really has none."], "caution": "Some of these results are doubtful; see the notes after them.", "structure": {"cell": {"a": 5.654, "b": 5.622, "c": 9.744, "beta": 125.37}, "sites": [["Sr", "4e", 0.2533, 0.0151, 0.7503], ["Co", "2a", 0, 0, 0], ["Te", "2d", 0.5, 0, 0.5], ["O", "4e", 0.2047, 0.0064, 0.261], ["O", "4e", 0.269, 0.7174, 0.0293], ["O", "4e", 0.3143, 0.2374, 0.0295]], "relaxed_in": "r²SCAN+U (U = 2.3 eV on Co)", "starting_structure": "a calculated one from the Materials Project", "slab": {"atoms": 120, "thickness_A": 23.8, "surface_cell": {"a": 7.97, "b": 7.97, "gamma": 90.3}}}, "values": {"mean_surface_energy_J_per_m2": null, "ionisation_energy_eV": null, "electron_affinity_eV": null}, "ground_state": {"method": "r²SCAN+U", "program": "dft", "energy_above_hull_meV_per_atom": 0, "magnetic_order": "antiferromagnetic"}, "notes_on_the_results": {"notes": ["The slab, or the cell that it's set against, may not have kept the crystal's state of spins and orbitals, since the slab has under a quarter of that cell's gap. So its figures are unreliable, and none is given as a value.", "In the slab's middle, the orbitals that have a U started from the crystal's own filling. Near its faces they went on from a thinner slab's, which had started from that too. The free atoms were slightly shaken. Some or all of the outer Co ions ended in another filling than the crystal's. The outer ions' other fillings weren't searched, and one may lie lower."], "on_the_method": {"known_error": "None applies, since it gives no value."}}, "run_times": {"this_property": ["The learned potential PET-OMat, first guess at the structure, which DFT may not use (40 atoms): 8 s on 4 vCPUs (AMD EPYC).", "The learned potential PET-OMat, screening and relaxations of candidate slabs, 4 runs: from 99 s (at most 96 atoms, 1 face) to 8.0 min (at most 200 atoms, 8 faces) on 16 vCPUs, summing to 17 min.", "r²SCAN+U relaxation in a fixed cell, 10 runs (spin-polarised): from 94 s (40 atoms, 30 k-points, 5 steps) to 14 min (200 atoms, 4 k-points, cell with vacuum, 6 steps) on 16 vCPUs (AMD EPYC), summing to 68 min.", "r²SCAN+U single point, 13 runs (spin-polarised): from 32 s (40 atoms, 30 k-points) to 15 min (120 atoms, 9 k-points, cell with vacuum) on 16 vCPUs (AMD EPYC), summing to 45 min.", "r²SCAN+U single point with band energies, 3 runs (spin-polarised): from 32 s (40 atoms, 16 k-points, bands at 1 k-point) to 22 min (200 atoms, 4 k-points, bands at 14 k-points, cell with vacuum) on 16 vCPUs (AMD EPYC), summing to 36 min.", "HSE06 single point (40 atoms, 16 k-points, spin-polarised): 3.0 min on 32 vCPUs (Intel Xeon).", "HSE06 single point, with its SCF unconverged, 2 runs (spin-polarised, cell with vacuum): 15 min (80 atoms, 9 k-points) and 1.7 h (120 atoms, 4 k-points) on 32 vCPUs.", "HSE06 single point, out of memory (120 atoms, 4 k-points, spin-polarised, cell with vacuum): 66 s on 16 vCPUs (AMD EPYC).", "HSE06 single point (80 atoms, 9 k-points, spin-polarised, cell with vacuum): 7.8 h on 32 vCPUs (AMD EPYC).", "Together these used 358 vCPU-hours.", "These runs were for 4 cuts of its faces together."]}}